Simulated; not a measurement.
{"formula": "Pd3InP", "space_group": "P1", "property": "Bader charges", "method": {"name": "r²SCAN, with Bader's analysis of the density", "program": "our DFT code", "known_error": "In our tests on over 100 crystals, our DFT code's and VASP's mean charges of an element differed by 0.01 e in the median, and by about 0.3 e at most, in perchlorates, where our DFT code's match a calculation with all the electrons."}, "notes": ["Sites are numbered by element in the order of the structure's list, and are given only where an element's atoms differ by 0.05 e or more.", "A Bader charge is not an oxidation state: in a salt it's usually smaller, and in an alloy it also counts how the atoms share the space.", "Our own script averages the atoms' charges, and gives any maximum of the density on a bond between two like atoms of a non-metal or metalloid to those atoms.", "Electrons between the atoms, as in an electride, count as an atom's unless the density has a maximum there."], "caution": "The crystal's structure or ground state is in some doubt; see the notes after the results.", "values": {"mean_charges_e": {"Pd": -0.23, "In": 0.76, "P": -0.07}, "charges_of_unlike_sites_e": {"Pd1": -0.28, "Pd2": -0.23, "Pd3": -0.21, "Pd4": -0.25, "Pd5": -0.19, "Pd6": -0.23}, "mean_basin_volumes_Å3": {"Pd": 17.5, "In": 17.4, "P": 14.3}}, "structure": {"cell": {"a": 4.636, "b": 5.533, "c": 6.604, "alpha": 83.93, "beta": 86.22, "gamma": 89.12}, "sites": [["Pd", "1a", 0, 0, 0], ["Pd", "1a", 0.021, 0.2994, 0.3565], ["Pd", "1a", 0.0881, 0.8515, 0.5914], ["Pd", "1a", 0.115, 0.508, 0.9499], ["Pd", "1a", 0.6258, 0.7531, 0.3363], ["Pd", "1a", 0.6599, 0.321, 0.7194], ["In", "1a", 0.5383, 0.2382, 0.1568], ["In", "1a", 0.5755, 0.793, 0.7959], ["P", "1a", 0.1348, 0.71, 0.2665], ["P", "1a", 0.1706, 0.2435, 0.6897]], "relaxed_in": "r²SCAN", "starting_structure": "a calculated one from the Alexandria database"}, "ground_state": {"method": "r²SCAN", "program": "our DFT code", "energy_above_hull_meV_per_atom": 83, "magnetic_order": "none"}, "notes_on_the_results": {"notes": ["The remaining notes are on the crystal's structure and ground state.", "Started from a learned potential's guess instead, DFT relaxes the crystal into another form, with space group P1 and 16.99 Å³ per atom, which is 13 meV per atom lower, and which the energy above the hull doesn't count."]}, "run_times": {"this_property": ["Our DFT code, r²SCAN single point with Bader charges (10 atoms, 540 k-points): 57 s on 16 vCPUs (Intel Xeon)."]}}